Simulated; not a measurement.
{"material": "Ta(110) on MgAl₂O₄(001) (spinel structure)", "family": "metal films on oxides and halides", "design": {"metal": "Ta(110)", "substrate": "MgAl2O4(001)"}, "interface": "Ta(110) on MgAl₂O₄(001) (spinel structure)", "metal_structure": "bcc", "model": "A clean film on a clean face, at 0 K. It is strained to a common cell with at least six of its atoms to a layer, and never to a smaller one or a multiple of that, even where the two lattices match, so it usually meets the face at many different sites. The work of adhesion is the work to part them, or twice the metal's surface energy if that is less. The contact angle follows from it by the Young–Dupré equation.", "method": "r²SCAN+rVV10 with PAW at 450 eV, in the DFT code. The learned potential PET-MAD searched for the face's reconstruction and the film's placing, and DFT relaxed the lowest that it found, with the ceramic's lower half held and the film's outer layers rigid. There is no dipole correction. Each material's crystal and surface energy, and an insulator's band edges, were calculated once beforehand, and aren't among this design's timed runs.", "check_against_measurements": {"summary": "The work of adhesion was compared with published wetting, mostly read at second hand (Harding 1970, Ogino 1973, Li 1992, Gladkikh 2015, and others). Nearly all is of liquid drops, whose works were divided by 0.78, the median ratio of the liquids' measured tensions to the calculated surface energies. On 46 pairs, changes were 0.73 J/m² off, against 0.84 for predicting none, but changes of substrate alone were no better than predicting none, and Fe, Co and Ni on silica came out about 1 J/m² too low. So the least change is supported only for a change of metal. A single contact angle, fitted to all pairs, does better, at 0.60. Pairs that reacted in the laboratory were left out, though some are allowed here, such as Ti on MgO. The angle was not scored, and the height and the barrier are unchecked. Three pairs that were found later, on Y₂O₃ and BaTiO₃, were missed by 0.4 to 0.6 J/m², and leave those figures nearly as they are. Only 16 of the listed crystals were compared, so the rest are unchecked, as are films of Sb, Bi and compounds.", "properties": {"work of adhesion": {"bar": "missed, with an error in a change of 0.73 J/m² where at most 0.45 was allowed, and 73% of signs right where 80% were needed", "least_change_taken_as_resolved": "0.8 J/m²"}}, "failed": {"a work of adhesion's change between two substrates": "an error in a change of 0.68 J/m², against a bar of 0.45 and 0.60 for predicting no change"}}, "known_limit": "The work to part is the strained film's, while the metal's surface energy is the unstrained one. The contact angle, the cap on the work of adhesion and any interface energy therefore mix the two, and may be biased where the strain changes the film's area by over 5%, as it does in this cell. The size of that bias wasn't calculated.", "warnings": ["This face is polar, so half of its outermost plane was moved to the slab's other side. A real one may be compensated otherwise."], "work_of_adhesion_J_per_m2": 0.96, "work_to_part_J_per_m2": 0.96, "work_to_part_before_sides_relax_J_per_m2": 1.68, "work_to_part_by_PET_MAD_J_per_m2": 0.7, "given_back_as_sides_relax_J_per_m2": {"film": 0.41, "ceramic": 0.31}, "contact_angle_degrees": 132, "metal_surface_energy_J_per_m2": 2.86, "ceramic_surface_energy_mean_of_both_faces_J_per_m2": 1.57, "first_layer_above_highest_ceramic_atom_angstrom": 2.41, "first_layer_to_nearest_ceramic_atom": {"Ta–Mg": {"least_angstrom": 3.07, "mean_angstrom": 3.63, "film_atoms": 9, "film_atoms_near_the_least": 4, "near_means_within_angstrom": 0.35}, "Ta–O": {"least_angstrom": 2.19, "mean_angstrom": 2.83, "film_atoms": 9, "film_atoms_near_the_least": 3, "near_means_within_angstrom": 0.35}, "Ta–Al": {"least_angstrom": 2.96, "mean_angstrom": 3.29, "film_atoms": 9, "film_atoms_near_the_least": 7, "near_means_within_angstrom": 0.35}}, "in_the_top_angstrom_of_a_cell_of_the_bare_face": "8 O, 3 Mg and 4 Al", "area_angstrom2": 65.1, "film_principal_strains": [-0.0003, -0.0575], "angle_as_laid_between_film_shortest_in_plane_bond_and_face_shortest_repeat_degrees": 0.0, "k_mesh": [3, 3, 1], "electron_barrier_with_HSE06_edges_eV": 2.93, "ceramic_HSE06_gap_on_its_mesh_eV": 7.25, "barrier_range_over_the_middle_atoms_eV": 0.42, "barrier_definition": "The bulk's HSE06 conduction edge, lined up on the electrostatic potential at the slab's middle atoms, less the slab's r²SCAN+rVV10 Fermi level. The range is the span of those atoms' line-ups. That span is between single sites of a thin, relaxed slab, and isn't the mean's error. In 173 test designs the innermost atoms alone moved the mean by at most about 0.25 eV.", "bulk_HSE06_and_r2SCAN_edges_seconds_on_16_CPUs": 7, "structure_relaxed_by_PET_MAD": {"cell_angstrom": [[5.706, 5.706, 0.0], [-5.706, 5.706, 0.0], [0.0, 0.0, 27.069]], "elements": ["Mg", "O", "O", "O", "O", "Al", "Al", "Al", "Al", "O", "O", "O", "O", "Mg", "Mg", "O", "O", "O", "O", "Al", "Al", "Al", "Al", "O", "O", "O", "O", "Mg", "Mg", "O", "O", "O", "O", "Al", "Al", "Al", "Al", "O", "O", "O", "O", "Mg", "Mg", "O", "O", "O", "O", "Al", "Al", "Al", "Al", "O", "O", "O", "O", "Mg", "Ta", "Ta", "Ta", "Ta", "Ta", "Ta", "Ta", "Ta", "Ta", "Ta", "Ta", "Ta", "Ta", "Ta", "Ta", "Ta", "Ta", "Ta", "Ta", "Ta", "Ta", "Ta", "Ta", "Ta", "Ta", "Ta", "Ta", "Ta", "Ta", "Ta", "Ta", "Ta", "Ta", "Ta", "Ta", "Ta"], "positions_angstrom": [[-1.418, 1.421, 5.718], [-0.004, 11.315, 5.502], [0.004, 5.427, 5.536], [-0.007, 8.838, 5.535], [0.0, 2.95, 5.5], [-1.391, 9.968, 5.802], [-1.378, 4.291, 5.783], [1.39, 4.299, 5.802], [1.378, 9.973, 5.784], [2.936, 5.534, 5.738], [-2.94, 5.535, 5.719], [2.767, 3.025, 5.738], [-2.769, 3.024, 5.719], [-0.001, 7.133, 6.464], [1.419, 1.432, 5.716], [1.6, 4.295, 7.634], [-4.114, 4.265, 7.608], [4.105, 4.264, 7.634], [-1.593, 4.294, 7.608], [-2.83, 8.56, 7.757], [2.826, 8.565, 7.715], [-2.826, 5.7, 7.714], [2.828, 5.705, 7.757], [-1.541, 7.128, 7.762], [4.064, 7.136, 7.731], [-4.065, 7.128, 7.731], [1.539, 7.137, 7.762], [-0.0, 9.986, 8.686], [-0.0, 4.28, 8.686], [-2.845, 8.357, 9.651], [2.846, 8.44, 9.586], [-2.845, 5.821, 9.597], [2.842, 5.909, 9.639], [-4.284, 7.115, 9.6], [1.41, 7.154, 9.66], [-1.415, 7.111, 9.661], [-1.411, 1.443, 9.603], [-0.008, 2.704, 9.784], [0.018, 8.423, 9.83], [-0.04, 5.836, 9.854], [0.042, 0.15, 9.772], [2.862, 5.761, 11.665], [-2.881, 4.264, 10.793], [-1.297, 7.214, 11.603], [-1.277, 1.371, 11.517], [1.303, 1.472, 11.554], [1.284, 7.086, 11.588], [-0.068, 5.713, 11.754], [0.08, 11.449, 11.676], [0.032, 8.556, 11.722], [-0.054, 2.804, 11.685], [1.312, 4.277, 11.95], [1.25, 9.989, 11.971], [-1.26, 10.096, 11.968], [-1.277, 4.195, 11.933], [2.833, 2.817, 11.688], [-0.352, 6.281, 14.672], [-1.582, 3.863, 14.089], [2.813, 6.854, 14.59], [-2.394, 8.076, 14.701], [-3.685, 5.596, 14.306], [0.964, 8.814, 14.492], [1.429, 4.293, 14.145], [-5.62, 7.446, 14.574], [-1.183, 10.487, 14.184], [1.175, 6.544, 16.845], [-0.136, 4.019, 16.768], [-1.392, 1.456, 16.841], [-0.729, 8.453, 16.832], [-2.053, 5.909, 16.799], [-3.267, 3.386, 16.769], [-2.666, 10.322, 16.776], [-3.968, 7.804, 16.835], [-5.189, 5.261, 16.747], [-0.442, 6.227, 19.239], [-1.71, 3.691, 19.239], [2.728, 6.861, 19.239], [-2.344, 8.129, 19.239], [-3.612, 5.593, 19.239], [0.826, 8.763, 19.239], [1.46, 4.325, 19.239], [-5.514, 7.495, 19.239], [-1.076, 10.666, 19.239], [1.143, 6.544, 21.569], [-0.125, 4.008, 21.569], [-1.393, 1.472, 21.569], [-0.759, 8.446, 21.569], [-2.027, 5.91, 21.569], [-3.295, 3.374, 21.569], [-2.661, 10.348, 21.569], [-3.929, 7.812, 21.569], [-5.197, 5.276, 21.569]]}, "structure_relaxed_by_DFT": {"cell_angstrom": [[5.706, 5.706, 0.0], [-5.706, 5.706, 0.0], [0.0, 0.0, 27.069]], "elements": ["Mg", "O", "O", "O", "O", "Al", "Al", "Al", "Al", "O", "O", "O", "O", "Mg", "Mg", "O", "O", "O", "O", "Al", "Al", "Al", "Al", "O", "O", "O", "O", "Mg", "Mg", "O", "O", "O", "O", "Al", "Al", "Al", "Al", "O", "O", "O", "O", "Mg", "Mg", "O", "O", "O", "O", "Al", "Al", "Al", "Al", "O", "O", "O", "O", "Mg", "Ta", "Ta", "Ta", "Ta", "Ta", "Ta", "Ta", "Ta", "Ta", "Ta", "Ta", "Ta", "Ta", "Ta", "Ta", "Ta", "Ta", "Ta", "Ta", "Ta", "Ta", "Ta", "Ta", "Ta", "Ta", "Ta", "Ta", "Ta", "Ta", "Ta", "Ta", "Ta", "Ta", "Ta", "Ta", "Ta"], "positions_angstrom": [[-1.418, 1.421, 5.718], [-0.004, 11.315, 5.502], [0.004, 5.427, 5.536], [-0.007, 8.838, 5.535], [0.0, 2.95, 5.5], [-1.391, 9.968, 5.802], [-1.378, 4.291, 5.783], [1.39, 4.299, 5.802], [1.378, 9.973, 5.784], [2.936, 5.534, 5.738], [-2.94, 5.535, 5.719], [2.767, 3.025, 5.738], [-2.769, 3.024, 5.719], [-0.001, 7.133, 6.464], [1.419, 1.432, 5.716], [1.6, 4.295, 7.634], [-4.114, 4.265, 7.608], [4.105, 4.264, 7.634], [-1.593, 4.294, 7.608], [-2.83, 8.56, 7.757], [2.826, 8.565, 7.715], [-2.826, 5.7, 7.714], [2.828, 5.705, 7.757], [-1.541, 7.128, 7.762], [4.064, 7.136, 7.731], [-4.065, 7.128, 7.731], [1.539, 7.137, 7.762], [0.0, 9.986, 8.686], [0.0, 4.28, 8.686], [-2.846, 8.357, 9.638], [2.846, 8.438, 9.584], [-2.847, 5.819, 9.594], [2.846, 5.908, 9.631], [-4.287, 7.112, 9.605], [1.409, 7.152, 9.656], [-1.417, 7.11, 9.657], [-1.411, 1.442, 9.607], [-0.013, 2.702, 9.772], [0.018, 8.423, 9.808], [-0.038, 5.841, 9.83], [0.038, 0.146, 9.773], [2.86, 5.755, 11.64], [-2.882, 4.26, 10.796], [-1.298, 7.216, 11.585], [-1.281, 1.369, 11.523], [1.302, 1.478, 11.539], [1.286, 7.086, 11.567], [-0.066, 5.716, 11.712], [0.074, 11.443, 11.663], [0.032, 8.555, 11.677], [-0.046, 2.817, 11.653], [1.311, 4.281, 11.905], [1.24, 9.98, 11.968], [-1.259, 10.062, 11.942], [-1.259, 4.219, 11.902], [2.844, 2.825, 11.661], [-0.315, 6.334, 14.631], [-1.537, 3.895, 14.068], [2.859, 6.879, 14.52], [-2.435, 8.042, 14.66], [-3.716, 5.588, 14.296], [0.982, 8.826, 14.468], [1.423, 4.299, 14.096], [-5.63, 7.439, 14.504], [-1.21, 10.462, 14.188], [1.187, 6.564, 16.845], [-0.128, 4.034, 16.735], [-1.398, 1.466, 16.839], [-0.738, 8.458, 16.829], [-2.047, 5.916, 16.807], [-3.265, 3.399, 16.776], [-2.683, 10.318, 16.746], [-3.986, 7.795, 16.843], [-5.209, 5.258, 16.759], [-0.445, 6.229, 19.194], [-1.713, 3.693, 19.194], [2.725, 6.863, 19.194], [-2.347, 8.131, 19.194], [-3.615, 5.595, 19.194], [0.823, 8.765, 19.194], [1.457, 4.327, 19.194], [-5.517, 7.497, 19.194], [-1.079, 10.668, 19.194], [1.14, 6.546, 21.524], [-0.128, 4.01, 21.524], [-1.396, 1.474, 21.524], [-0.762, 8.448, 21.524], [-2.03, 5.912, 21.524], [-3.298, 3.376, 21.524], [-2.664, 10.35, 21.524], [-3.932, 7.814, 21.524], [-5.2, 5.278, 21.524]]}, "run_times": ["search of a film's placings with PET-MAD (92 atoms): 46 s on 16 vCPUs (Intel Xeon).", "r²SCAN+rVV10 relaxation of a slab, 5 runs (36 to 92 atoms): 39 to 112 s each on 16 vCPUs (AMD EPYC, Intel Xeon).", "r²SCAN+rVV10 levels of a slab (92 atoms): 48 s on 16 vCPUs (AMD EPYC)."]}